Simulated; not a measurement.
{"material": "amorphous Ti₅₄Bi₃₀Ga₁₆ oxide", "family": "optical oxide films and glasses", "design": {"base": "Ti", "second": "Ga", "second_percent": 16, "third": "Bi", "third_percent": 30, "fourth": null, "fourth_percent": 0}, "nominal_atomic_percent": {"Bi": 10.83, "Ga": 5.78, "O": 63.9, "Ti": 19.49}, "method": "One cell of this glass, which learned potentials quenched from the melt and DFT then relaxed. One cell's values scatter about the glass's. Springs kept the hot anions from pairing. So fast a quench leaves more disorder than a real glass has, and the composition may really crystallise or unmix. VASP then calculated the cells in r²SCAN+rVV10 at one k-point, without spin. A cell counts as relaxed if no force is over 0.15 eV/Å. A learned potential proposes how the ions follow a strain or a field, and directions in which it slides are pinned. That can leave one cell's modulus a fifth too high. The moduli are Voigt's averages, an upper bound. Neighbours are counted within 1.32 times the cation's usual distance to its three nearest anions, and their means are over the cations. The mean bond length averages each kind of bond's median. The formation energy is from the elements' crystals and molecules, whose runs had their own cutoff and k-meshes, with no correction. The electrons' responses are plain r²SCAN's. ε∞ and the Born charges are from our DFT code, by perturbation theory on a 3×3×3 mesh, and the ions' part of κ from its r²SCAN+rVV10 forces at one k-point. For the charges and the ions' part, our DFT code first relaxed each cell's atoms and volume again, in r²SCAN+rVV10. ε∞, the other values and any relaxed structure shown are of the cells as VASP had relaxed them. The spectrum is VASP's, of independent electrons on a 2×2×2 mesh, with the empty bands raised by HSE06's shift. Tauc's line is fitted where α is 30,000 to 200,000 per cm, and no gap is given where it ends well below the cells' lowest transitions. The index is at 633 nm, from our DFT code's ε∞, with that spectrum's dispersion.", "check_against_measurements": {"summary": "Against measurements on dense films and bulk glasses of oxides and oxynitrides, this method's mean error, and its root-mean-square error in a change, were: density 1% low and 5% (45 cases); Young's modulus 18% low and 21% (29 cases); index 1% high and 3% (34 cases); dielectric constant κ 3% low and 37% (76 cases); Tauc gap 13% low and 23% (31 cases, and 1 with no value). Over amorphous materials of all sorts, they were 1% high and 2% for 50 bond lengths, and 1% high and 13% for 53 coordination numbers. No formation energy or thermal conductivity was compared. Those cases had ε∞, the Born charges and the forces from VASP, so the index and κ with our DFT code's haven't been compared with measurements.", "properties": {"density": {"bar": "met", "least_change_taken_as_resolved": "12%"}, "Young's modulus": {"bar": "missed, with an error in a change of 21% (23% among films), against a bar of 11% and 64% for predicting no change", "least_change_taken_as_resolved": "26%"}, "refractive index": {"bar": "missed, with an error in a change of 4.1% among films, against a bar of 3.5% and 19% for predicting no change", "least_change_taken_as_resolved": "7%"}, "dielectric constant κ": {"bar": "missed, with an error in a change of 37% (45% among films), against a bar of 15% and 90% for predicting no change", "least_change_taken_as_resolved": "57%"}, "Tauc gap": {"bar": "missed, with an error in a change of 23%, against a bar of 9% and 39% for predicting no change", "least_change_taken_as_resolved": "26%"}, "mean bond length": {"bar": "missed, with an error in a change of 2.7% among films, against a bar of 2% and 22% for predicting no change", "least_change_taken_as_resolved": "4%"}, "mean coordination number": {"bar": "missed, with an error in a change of 13% (15% among films), against a bar of 10% and 69% for predicting no change", "least_change_taken_as_resolved": "17%"}}}, "atoms_in_the_cell": {"Bi": 10, "Ga": 6, "O": 62, "Ti": 19}, "density_g_per_cm3": 5.772, "youngs_modulus_gpa": 86.702, "mean_coordination": 5.486, "mean_bond_length_angstrom": 2.056, "formation_energy_ev_per_atom": -2.592, "static_dielectric_constant": 31.961, "refractive_index": 2.338, "tauc_gap_ev": 3.707, "bulk_modulus_gpa": 81.117, "shear_modulus_gpa": 32.796, "electronic_dielectric_constant": 5.151, "hse06_gap_between_levels_at_gamma_ev": 3.822, "failures": [], "structure_from_the_learned_potential": {"cubic_cell_side_angstrom": 10.845, "positions_angstrom": {"Bi": [[6.162, 5.095, 4.472], [5.437, 7.771, 7.131], [0.673, 9.467, 0.688], [2.573, 10.559, 8.462], [7.603, 9.736, 10.607], [8.727, 7.109, 1.739], [0.502, 4.394, 7.567], [4.878, 2.093, 9.35], [1.764, 3.019, 0.173], [1.967, 0.274, 3.25]], "Ga": [[1.989, 7.51, 6.397], [4.081, 7.874, 4.104], [3.985, 3.023, 3.173], [0.921, 6.499, 10.382], [8.273, 9.986, 6.691], [8.601, 3.945, 2.602]], "O": [[3.963, 3.277, 4.988], [1.211, 4.832, 9.674], [2.181, 2.945, 2.665], [7.81, 2.641, 9.01], [4.7, 5.72, 6.181], [2.319, 7.724, 10.362], [7.878, 2.673, 1.331], [8.871, 0.529, 10.76], [6.384, 0.245, 1.009], [2.797, 6.914, 3.304], [9.022, 4.871, 9.096], [4.863, 9.023, 0.386], [3.003, 10.746, 1.305], [4.984, 1.662, 2.441], [0.0, 0.099, 4.381], [2.748, 1.652, 9.701], [2.772, 3.378, 7.48], [0.136, 10.376, 9.255], [6.73, 4.473, 10.52], [10.225, 2.966, 2.567], [10.022, 2.931, 5.206], [9.299, 4.888, 1.027], [5.07, 4.483, 2.585], [9.427, 9.003, 0.741], [7.253, 8.719, 2.359], [8.462, 9.09, 4.906], [7.914, 5.512, 3.242], [0.679, 5.2, 3.862], [10.048, 2.579, 10.495], [3.848, 0.667, 5.025], [3.913, 3.71, 0.014], [10.406, 7.363, 9.415], [8.608, 0.543, 2.567], [6.352, 9.759, 6.298], [4.639, 9.392, 3.247], [0.482, 0.706, 1.51], [7.789, 4.071, 6.543], [10.39, 1.87, 7.753], [7.143, 6.179, 8.076], [4.485, 8.93, 8.695], [8.121, 10.813, 8.438], [10.325, 9.843, 6.521], [1.445, 2.302, 5.136], [3.606, 8.252, 5.873], [0.821, 7.876, 5.055], [9.93, 7.624, 3.366], [7.494, 2.866, 3.828], [1.471, 8.55, 7.793], [6.413, 1.934, 6.12], [10.115, 6.124, 6.952], [0.555, 6.757, 1.343], [4.189, 6.345, 8.709], [5.89, 7.39, 4.435], [4.292, 1.024, 7.48], [6.497, 0.174, 4.028], [1.706, 0.638, 6.766], [1.013, 9.134, 2.883], [8.687, 8.409, 7.838], [4.85, 6.465, 0.465], [5.319, 3.834, 8.171], [8.786, 0.863, 5.954], [2.071, 5.779, 6.959]], "Ti": [[10.377, 9.117, 4.531], [7.148, 4.353, 8.225], [4.078, 7.712, 10.097], [1.0, 6.953, 3.164], [8.619, 3.831, 10.615], [10.606, 9.005, 8.202], [5.23, 4.791, 0.696], [3.066, 2.108, 6.12], [9.025, 6.607, 8.223], [8.138, 2.523, 5.548], [3.81, 5.02, 7.514], [10.81, 1.152, 6.027], [9.164, 1.372, 9.025], [9.609, 1.413, 1.408], [6.816, 9.111, 3.978], [6.875, 1.355, 2.527], [4.694, 10.278, 1.619], [5.494, 0.495, 5.757], [0.618, 3.441, 3.835]]}}, "structure_relaxed_by_dft": {"cubic_cell_side_angstrom": 10.825, "positions_angstrom": {"Bi": [[6.348, 5.215, 4.493], [5.432, 7.741, 7.105], [0.78, 9.468, 0.693], [2.531, 10.454, 8.489], [7.597, 9.701, 10.8], [8.875, 7.072, 1.635], [0.468, 4.317, 7.593], [4.773, 2.104, 9.408], [1.635, 2.95, 0.226], [2.075, 0.335, 3.229]], "Ga": [[1.987, 7.462, 6.391], [4.107, 7.775, 4.127], [3.958, 3.3, 3.466], [0.812, 6.447, 10.37], [8.228, 9.968, 6.623], [8.69, 3.956, 2.587]], "O": [[3.825, 3.504, 5.308], [1.152, 4.782, 9.684], [2.22, 2.994, 2.833], [7.857, 2.596, 9.022], [4.723, 5.826, 5.99], [2.282, 7.587, 10.315], [7.95, 2.663, 1.344], [8.808, 0.576, 10.773], [6.224, 0.305, 1.063], [2.789, 6.852, 3.314], [8.996, 4.861, 9.101], [4.893, 8.785, 0.308], [3.135, 10.734, 1.283], [5.146, 2.16, 2.611], [0.053, 0.116, 4.323], [2.637, 1.619, 9.695], [2.681, 3.322, 7.585], [0.059, 10.354, 9.208], [6.723, 4.36, 10.546], [10.288, 2.934, 2.573], [10.008, 2.97, 5.222], [9.38, 4.872, 0.982], [5.013, 4.765, 2.764], [9.514, 9.106, 0.854], [7.197, 8.813, 2.201], [8.442, 9.142, 4.812], [8.014, 5.572, 3.128], [0.599, 5.224, 3.844], [10.143, 2.559, 10.465], [3.855, 0.924, 4.892], [3.965, 3.602, 0.099], [10.275, 7.359, 9.428], [8.6, 0.546, 2.62], [6.323, 9.779, 6.221], [4.589, 9.327, 3.263], [0.579, 0.753, 1.458], [7.809, 4.036, 6.608], [10.398, 1.852, 7.72], [7.078, 6.118, 8.086], [4.356, 8.863, 8.644], [8.154, 10.776, 8.37], [10.299, 9.831, 6.463], [1.407, 2.269, 5.198], [3.593, 8.259, 5.864], [0.84, 7.876, 5.029], [9.917, 7.644, 3.374], [7.566, 2.942, 3.84], [1.398, 8.471, 7.797], [6.391, 1.943, 6.066], [10.087, 6.099, 6.94], [0.449, 6.821, 1.341], [4.105, 6.26, 8.474], [5.978, 7.444, 4.375], [4.23, 0.954, 7.441], [6.397, 0.206, 3.954], [1.711, 0.532, 6.735], [1.088, 9.124, 2.856], [8.636, 8.356, 7.716], [4.802, 6.275, 0.314], [5.27, 3.798, 8.122], [8.778, 0.854, 5.88], [2.055, 5.675, 6.795]], "Ti": [[10.38, 9.135, 4.485], [7.099, 4.284, 8.269], [4.01, 7.503, 9.945], [1.001, 6.961, 3.205], [8.658, 3.764, 10.586], [10.507, 8.97, 8.159], [5.254, 4.683, 0.799], [2.98, 2.035, 6.235], [8.96, 6.563, 8.184], [8.164, 2.543, 5.555], [3.79, 4.891, 7.209], [10.781, 1.098, 6.0], [9.196, 1.277, 9.003], [9.598, 1.362, 1.469], [6.822, 9.168, 3.883], [6.789, 1.454, 2.558], [4.734, 10.002, 1.544], [5.436, 0.542, 5.752], [0.621, 3.455, 3.895]]}}, "run_times": ["r²SCAN response to a field in our DFT code, 8 runs (97 atoms): 28 to 34 s each on one H100.", "r²SCAN+rVV10 relaxation in our DFT code, 4 runs (97 atoms): 46 to 66 s each on 8 vCPUs (AMD EPYC).", "r²SCAN+rVV10 force constants in our DFT code, along moves proposed by the learned potential PET-MAD-S 1.6, 4 runs (97 atoms): 155 to 1,450 s each on 8 vCPUs (AMD EPYC, Intel Xeon)."]}